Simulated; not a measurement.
{"material": "amorphous SiO₂/largely crystalline HfO₂ with an oxide layer of 75% Al and 25% Lu", "family": "dipole layers between amorphous silica and largely crystalline hafnia", "design": {"dopant": "Al", "codopant": "Lu", "share": 25}, "added_cations_1e14_per_cm2": {"Al": 5.44, "Lu": 1.81}, "method": "Learned potentials made this structure. NEP89 quenched the two films, and PET-MAD relaxed them, and then, with every mass set to 25 u, melted the middle of the stack at 5000 K, held it at 3200 K for 4.5 ps, cooled it to 1400 K in 9 ps and then to 100 K, and relaxed it. r²SCAN at 500 eV (PAW, Γ point, dipole correction) then relaxed it for up to 12 steps, towards 0.12 eV/Å. Atoms tagged 0 stayed where the potentials put them, and those tagged 2 moved as one body. The undoped stacks' and crystalline oxides' values were calculated beforehand in the DFT code, with the same PAW files. A threshold shift is the vacuum step of a blank, which is the same stack with a layer of HfO₂, less this stack's.", "check_against_measurements": "This method missed its check: for six elements, differences between mean shifts were 0.32 V off, where 0.25 was allowed and predicting no change gives 0.44. That supports a large change's direction, and not its size. The other quantities are unchecked. Measured with Al alone, in other stacks: +40 mV for each 10¹⁴/cm² (Suarez-Segovia et al., IEEE Electron Device Letters), and +0.12 V for 0.56 nm of its oxide (Zheng et al., IEEE Transactions on Electron Devices, 2022). No measured shift was compared for Lu.", "limits": "There is no silicon channel, gate metal or fixed charge, and the layer was put at the interface by hand. The potentials have no explicit long-range electrostatics. PET-MAD's energies favour large dipoles more than r²SCAN's do, so it probably exaggerates differences between layers. The slab's free faces can set its gap. The melt's height is fixed by an assumed volume for each oxide, which the added thickness mostly repeats.", "note": "This is one small glass. Its step scatters from glass to glass by 0.6 to 1.2 V, depending on the layer, so only the mean of many is a prediction. A state's shares are as the DFT code divides it among the atoms, and another division would give other shares.", "zero_of_the_shifts": "The blank only adds HfO₂ to HfO₂, which should shift nothing, yet its vacuum step lies 0.26 ± 0.05 V from that of the stack with no layer, for an unknown cause. So the zero of these shifts is unsure by about that much, and those from the blank were mostly more negative than the measured ones. This layer's mean shift is negative from the blank and positive from the stack with no layer, so the calculation doesn't show which way it moves a threshold.", "threshold_shift_of_all_cells_V": {"mean": -0.041, "standard_error": 0.077, "cells": 127, "mean_from_the_stack_with_no_layer": 0.223}, "r2SCAN": {"vacuum_step_hafnia_less_silica_eV": -1.898, "slab_gap_eV": 3.296, "highest_filled_state_shares": {"Si": 0.0, "O": 0.94, "Hf": 0.0, "Al": 0.05, "Lu": 0.0}, "lowest_empty_state_shares": {"Si": 0.0, "O": 0.4, "Hf": 0.6, "Al": 0.0, "Lu": 0.0}, "threshold_shift_V": 0.493, "largest_force_left_eV_per_angstrom": 0.117, "dopants": {"Al": {"effective_coordination_number": 3.89, "oxygen_bond_angstrom": 1.782, "share_of_its_oxygens_on_Si": 0.44, "share_of_its_oxygens_on_Hf": 0.39}, "Lu": {"effective_coordination_number": 4.33, "oxygen_bond_angstrom": 2.151, "share_of_its_oxygens_on_Si": 0.25, "share_of_its_oxygens_on_Hf": 0.5}}, "Si_O_Si_bridges": 44, "oxygens_on_one_Si": 8, "O_O_bonds": 0}, "structure_from_the_learned_potentials": {"cell_angstrom": [10.5, 10.5, 28.0], "elements": "Si O Si O O Si Si O Si O O O O Si O Si O O O O Si O Si O O Si Si Si O O O O Si O O Si O O O Si O O O Si O Si O O O O O O O Si Si O O O O O O O Si Si Si O Si O O Si O O O Hf O O O Hf Hf O Hf O O O O O O O O O O Hf O O O Hf O O O Hf O O O O O Hf O O O Hf O Hf O Hf Hf O Hf O O O O O Hf Hf O Hf Hf O O O Hf O Hf Hf O O Hf O O O Hf O Hf Hf O Al O Al Al O O Al O Al Lu Al O O O O O O Lu O", "tags": "00001100011011111111101000011110101011010100110101001100111000000000110012211121221212212221111111212211222122122122121112221111221221122122211111111111111111111111", "positions_angstrom": [[4.75, 7.036, 8.367], [2.42, 5.132, 5.621], [0.911, 1.338, 5.886], [9.968, 1.146, 5.117], [5.768, 0.274, 11.971], [7.207, 5.517, 9.009], [4.015, 5.354, 5.999], [6.361, 6.863, 8.577], [9.177, 10.267, 5.55], [2.131, 9.032, 8.87], [3.69, 9.537, 10.794], [8.077, 5.046, 7.72], [2.342, 3.718, 15.306], [3.027, 10.309, 9.485], [6.112, 4.391, 9.342], [0.195, 8.126, 11.223], [4.461, 3.904, 13.674], [5.122, 9.68, 14.501], [4.255, 0.604, 8.76], [3.404, 4.345, 9.741], [1.961, 4.702, 9.126], [4.184, 5.686, 7.608], [3.348, 7.949, 11.089], [8.884, 2.545, 7.832], [4.571, 6.675, 5.211], [6.017, 2.934, 5.974], [1.333, 4.062, 6.215], [6.304, 1.625, 11.299], [10.281, 7.989, 9.637], [5.071, 5.353, 11.444], [1.769, 7.626, 11.34], [9.097, 10.41, 7.19], [0.601, 3.567, 11.721], [2.568, 8.235, 5.23], [1.896, 0.788, 10.127], [8.727, 3.839, 6.859], [0.139, 9.726, 11.576], [6.738, 1.241, 9.697], [7.56, 3.459, 5.77], [8.787, 5.699, 11.8], [10.188, 4.301, 6.222], [7.413, 2.272, 12.28], [1.618, 2.688, 5.38], [0.97, 7.788, 8.583], [1.571, 6.275, 8.776], [0.412, 0.656, 10.791], [4.386, 8.223, 7.307], [0.185, 1.985, 11.692], [6.209, 0.022, 7.226], [9.796, 0.718, 9.605], [0.701, 8.116, 7.048], [10.209, 9.089, 5.03], [1.866, 3.678, 12.72], [2.898, 4.301, 13.848], [6.171, 10.5, 5.596], [0.667, 1.459, 7.486], [8.203, 5.729, 10.286], [5.069, 2.692, 11.007], [4.023, 7.209, 9.81], [5.818, 1.536, 5.135], [7.659, 10.104, 5.02], [1.819, 3.884, 7.736], [4.148, 8.184, 5.684], [5.887, 1.155, 8.336], [1.2, 8.951, 5.744], [4.926, 4.071, 5.582], [9.696, 1.158, 8.076], [5.078, 9.391, 5.095], [0.904, 4.137, 10.225], [4.877, 4.171, 10.383], [1.77, 10.483, 5.756], [5.759, 2.565, 7.545], [6.473, 9.587, 17.242], [4.29, 2.536, 22.555], [0.29, 9.54, 20.967], [6.67, 4.394, 19.271], [3.858, 2.535, 17.398], [5.205, 9.555, 18.864], [6.956, 7.786, 21.453], [7.525, 5.567, 12.873], [4.293, 6.035, 22.554], [3.147, 0.787, 22.977], [6.694, 0.682, 19.286], [5.589, 7.785, 22.925], [4.107, 7.8, 18.955], [0.292, 6.038, 20.967], [5.54, 9.539, 20.969], [1.479, 4.31, 19.246], [0.337, 4.286, 22.922], [8.066, 2.536, 21.164], [8.068, 6.037, 21.162], [2.737, 4.337, 17.49], [6.655, 7.813, 19.255], [7.54, 0.688, 15.451], [3.878, 5.996, 17.184], [5.233, 6.059, 18.797], [10.266, 2.158, 14.768], [2.422, 0.825, 15.676], [8.396, 4.287, 22.975], [0.06, 6.071, 18.754], [5.538, 2.538, 20.968], [3.148, 7.787, 22.976], [1.404, 0.802, 19.335], [1.414, 7.747, 19.269], [0.287, 2.535, 20.964], [9.542, 2.535, 22.552], [3.146, 4.287, 22.98], [7.618, 8.188, 15.496], [5.588, 4.286, 22.924], [9.545, 9.536, 22.555], [4.183, 0.804, 19.192], [9.541, 6.035, 22.552], [0.34, 0.788, 22.924], [7.81, 4.428, 17.488], [1.705, 4.287, 21.451], [2.818, 9.538, 21.165], [2.713, 0.78, 17.711], [5.541, 6.036, 20.967], [9.414, 1.094, 18.691], [9.449, 4.152, 18.656], [1.266, 2.514, 17.258], [8.399, 0.788, 22.979], [4.292, 9.537, 22.554], [6.955, 0.787, 21.454], [6.576, 6.081, 17.201], [0.04, 9.508, 18.84], [7.956, 7.843, 17.641], [7.852, 4.125, 15.474], [2.816, 2.538, 21.166], [2.819, 6.036, 21.165], [5.293, 2.577, 18.861], [5.588, 0.788, 22.926], [1.705, 0.786, 21.45], [2.676, 7.787, 17.436], [9.048, 9.536, 17.431], [8.067, 9.537, 21.171], [1.707, 7.787, 21.451], [4.157, 4.329, 19.052], [8.398, 7.784, 22.979], [0.339, 7.788, 22.923], [6.954, 4.287, 21.451], [6.875, 2.558, 17.499], [7.804, 0.706, 17.542], [0.176, 2.587, 18.93], [3.881, 9.676, 17.24], [4.472, 9.886, 12.651], [9.667, 7.113, 12.013], [1.328, 2.22, 15.432], [3.824, 7.154, 14.135], [9.415, 7.751, 19.113], [3.037, 8.165, 15.367], [5.578, 5.107, 13.031], [2.714, 5.887, 13.816], [6.622, 9.652, 15.385], [7.392, 6.209, 14.961], [3.31, 9.934, 14.974], [2.949, 10.276, 13.32], [1.395, 6.063, 17.279], [5.432, 6.367, 14.287], [9.782, 4.447, 12.186], [9.059, 6.17, 17.17], [4.162, 7.953, 12.515], [8.316, 2.346, 14.224], [1.389, 9.494, 17.423]]}, "structure_after_r2SCAN": {"cell_angstrom": [10.5, 10.5, 28.0], "elements": "Si O Si O O Si Si O Si O O O O Si O Si O O O O Si O Si O O Si Si Si O O O O Si O O Si O O O Si O O O Si O Si O O O O O O O Si Si O O O O O O O Si Si Si O Si O O Si O O O Hf O O O Hf Hf O Hf O O O O O O O O O O Hf O O O Hf O O O Hf O O O O O Hf O O O Hf O Hf O Hf Hf O Hf O O O O O Hf Hf O Hf Hf O O O Hf O Hf Hf O O Hf O O O Hf O Hf Hf O Al O Al Al O O Al O Al Lu Al O O O O O O Lu O", "tags": "00001100011011111111101000011110101011010100110101001100111000000000110012211121221212212221111111212211222122122122121112221111221221122122211111111111111111111111", "positions_angstrom": [[4.75, 7.036, 8.367], [2.42, 5.132, 5.621], [0.911, 1.338, 5.886], [9.968, 1.146, 5.117], [5.822, 0.353, 11.929], [7.208, 5.522, 8.996], [4.015, 5.354, 5.999], [6.361, 6.863, 8.577], [9.177, 10.267, 5.55], [2.124, 9.05, 8.852], [3.706, 9.611, 10.722], [8.077, 5.046, 7.72], [2.298, 4.046, 15.213], [3.008, 10.353, 9.422], [6.119, 4.396, 9.342], [0.213, 8.18, 11.212], [4.476, 4.075, 13.662], [5.065, 9.931, 14.39], [4.246, 0.644, 8.719], [3.392, 4.396, 9.758], [1.958, 4.719, 9.114], [4.184, 5.686, 7.608], [3.364, 8.031, 11.049], [8.884, 2.545, 7.832], [4.571, 6.675, 5.211], [6.017, 2.934, 5.974], [1.333, 4.062, 6.215], [6.308, 1.708, 11.234], [10.287, 8.013, 9.638], [5.097, 5.404, 11.416], [1.79, 7.699, 11.326], [9.097, 10.41, 7.19], [0.603, 3.622, 11.699], [2.568, 8.235, 5.23], [1.885, 0.832, 10.07], [8.727, 3.839, 6.859], [0.152, 9.772, 11.565], [6.759, 1.27, 9.671], [7.56, 3.459, 5.77], [8.804, 5.754, 11.753], [10.188, 4.301, 6.222], [7.404, 2.443, 12.148], [1.618, 2.688, 5.38], [0.97, 7.788, 8.583], [1.576, 6.288, 8.77], [0.426, 0.703, 10.778], [4.386, 8.223, 7.307], [0.227, 2.035, 11.687], [6.209, 0.022, 7.226], [9.788, 0.75, 9.617], [0.701, 8.116, 7.048], [10.209, 9.089, 5.03], [1.88, 3.822, 12.676], [2.919, 4.518, 13.752], [6.171, 10.5, 5.596], [0.667, 1.459, 7.486], [8.234, 5.761, 10.246], [5.024, 2.713, 10.968], [4.022, 7.24, 9.802], [5.818, 1.536, 5.135], [7.659, 10.104, 5.02], [1.819, 3.884, 7.736], [4.148, 8.184, 5.684], [5.887, 1.155, 8.336], [1.2, 8.951, 5.744], [4.926, 4.071, 5.582], [9.696, 1.158, 8.076], [5.078, 9.391, 5.095], [0.875, 4.184, 10.203], [4.874, 4.208, 10.375], [1.77, 10.483, 5.756], [5.759, 2.565, 7.545], [6.407, 9.957, 17.05], [4.191, 2.919, 22.365], [0.191, 9.923, 20.776], [6.582, 4.768, 19.103], [3.781, 2.897, 17.236], [5.13, 9.919, 18.673], [6.857, 8.169, 21.262], [7.532, 5.661, 12.811], [4.194, 6.418, 22.364], [3.048, 1.17, 22.786], [6.608, 1.05, 19.099], [5.49, 8.168, 22.734], [4.028, 8.162, 18.78], [0.193, 6.421, 20.776], [5.441, 9.922, 20.778], [1.398, 4.677, 19.058], [0.238, 4.669, 22.731], [7.967, 2.919, 20.973], [7.969, 6.42, 20.971], [2.667, 4.701, 17.319], [6.573, 8.203, 19.07], [7.482, 1.055, 15.275], [3.811, 6.354, 16.998], [5.16, 6.429, 18.606], [10.24, 2.483, 14.625], [2.407, 1.162, 15.484], [8.297, 4.67, 22.784], [-0.024, 6.446, 18.554], [5.438, 2.921, 20.778], [3.049, 8.17, 22.786], [1.316, 1.172, 19.151], [1.328, 8.128, 19.082], [0.188, 2.918, 20.773], [9.443, 2.918, 22.361], [3.047, 4.67, 22.789], [7.597, 8.557, 15.324], [5.489, 4.668, 22.734], [9.446, 9.918, 22.364], [4.095, 1.162, 19.014], [9.442, 6.418, 22.361], [0.241, 1.17, 22.733], [7.734, 4.793, 17.34], [1.606, 4.67, 21.26], [2.719, 9.92, 20.974], [2.644, 1.14, 17.534], [5.442, 6.419, 20.777], [9.319, 1.504, 18.489], [9.378, 4.538, 18.477], [1.191, 2.827, 17.081], [8.3, 1.171, 22.788], [4.193, 9.92, 22.363], [6.856, 1.17, 21.263], [6.524, 6.448, 17.035], [-0.034, 9.894, 18.643], [7.886, 8.228, 17.461], [7.846, 4.454, 15.361], [2.716, 2.92, 20.975], [2.72, 6.418, 20.974], [5.207, 2.942, 18.678], [5.489, 1.171, 22.735], [1.606, 1.169, 21.259], [2.603, 8.143, 17.27], [8.968, 9.929, 17.268], [7.968, 9.92, 20.98], [1.608, 8.169, 21.26], [4.079, 4.703, 18.872], [8.299, 8.167, 22.788], [0.24, 8.171, 22.732], [6.855, 4.67, 21.26], [6.779, 2.936, 17.332], [7.716, 1.091, 17.357], [0.102, 2.962, 18.742], [3.805, 10.026, 17.059], [4.447, 10.04, 12.534], [9.689, 7.154, 12.007], [1.3, 2.537, 15.268], [3.858, 7.37, 14.084], [9.34, 8.126, 18.917], [2.992, 8.44, 15.217], [5.606, 5.267, 13.013], [2.777, 6.102, 13.671], [6.591, 10.005, 15.198], [7.492, 6.549, 14.816], [3.264, 10.225, 14.819], [2.921, 10.494, 13.153], [1.317, 6.432, 17.096], [5.475, 6.58, 14.213], [9.764, 4.482, 12.177], [8.987, 6.55, 16.96], [4.195, 8.115, 12.463], [8.307, 2.715, 14.061], [1.31, 9.86, 17.229]]}, "run_times": ["melt and quench of 2 cells with the learned potential PET-MAD, 64 runs (164 atoms): 2,126 to 6,002 s each on 4 vCPUs (AMD EPYC, Intel Xeon).", "r²SCAN relaxation, 128 runs (164 atoms): 113 to 1,000 s each on 16 vCPUs (AMD EPYC, Intel Xeon).", "HSE06 single point, 4 runs (164 atoms): 379 to 558 s each on 16 vCPUs (AMD EPYC)."]}